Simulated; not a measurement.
{"material": "amorphous SiO₂/largely crystalline HfO₂ with an oxide layer of 50% Mo and 50% Yb", "family": "dipole layers between amorphous silica and largely crystalline hafnia", "design": {"dopant": "Yb", "codopant": "Mo", "share": 50}, "added_cations_1e14_per_cm2": {"Mo": 3.63, "Yb": 3.63}, "method": "Learned potentials made this structure. NEP89 quenched the two films, and PET-MAD relaxed them, and then, with every mass set to 25 u, melted the middle of the stack at 5000 K, held it at 3200 K for 4.5 ps, cooled it to 1400 K in 9 ps and then to 100 K, and relaxed it. r²SCAN in VASP at 420 eV (PAW, Γ point, dipole correction) then relaxed it for up to 12 steps, towards 0.12 eV/Å. Atoms tagged 0 stayed where the potentials put them, and those tagged 2 moved as one body. A threshold shift is the vacuum step of a blank, which is the same stack with a layer of HfO₂, less this stack's. The learned potential is poor for open 4f shells, so it melted Lu in place of Yb, and only the DFT relaxation tells the two apart. There Yb is trivalent, with its 4f electrons held in the core, so their levels are left out of the gap. Our DFT code has no PAW file of Eu, Gd or Yb with 4f in the core, so VASP calculated these cells. The undoped ones are our DFT code's.", "check_against_measurements": "This method missed its check: for six elements, differences between mean shifts were 0.32 V off, where 0.25 was allowed and predicting no change gives 0.44. That supports a large change's direction, and not its size. The other quantities are unchecked. No measured shift was compared for Mo. No measured shift was compared for Yb.", "limits": "There is no silicon channel, gate metal or fixed charge, and the layer was put at the interface by hand. The potentials have no explicit long-range electrostatics. PET-MAD's energies favour large dipoles more than r²SCAN's do, so it probably exaggerates differences between layers. The slab's free faces can set its gap. The melt's height is fixed by an assumed volume for each oxide, which the added thickness mostly repeats.", "note": "This is one small glass. Its step scatters from glass to glass by 0.6 to 1.2 V, depending on the layer, so only the mean of many is a prediction. A state's shares are of its weight inside VASP's PAW spheres, and another division would give other shares.", "zero_of_the_shifts": "The blank only adds HfO₂ to HfO₂, which should shift nothing, yet its vacuum step lies 0.26 ± 0.05 V from that of the stack with no layer, for an unknown cause. So the zero of these shifts is unsure by about that much, and those from the blank were mostly more negative than the measured ones. This layer's mean shift is negative from the blank and positive from the stack with no layer, so the calculation doesn't show which way it moves a threshold.", "threshold_shift_of_all_cells_V": {"mean": -0.118, "standard_error": 0.078, "cells": 128, "mean_from_the_stack_with_no_layer": 0.147}, "r2SCAN": {"vacuum_step_hafnia_less_silica_eV": -2.072, "slab_gap_eV": 2.568, "highest_filled_state_shares": {"O": 0.94, "Si": 0.0, "Hf": 0.0, "Yb": 0.06, "Mo": 0.0}, "lowest_empty_state_shares": {"O": 0.22, "Si": 0.0, "Hf": 0.04, "Yb": 0.07, "Mo": 0.67}, "threshold_shift_V": 0.72, "largest_force_left_eV_per_angstrom": 0.168, "dopants": {"Mo": {"effective_coordination_number": 4.53, "oxygen_bond_angstrom": 1.825, "share_of_its_oxygens_on_Si": 0.1, "share_of_its_oxygens_on_Hf": 0.55}, "Yb": {"effective_coordination_number": 5.24, "oxygen_bond_angstrom": 2.195, "share_of_its_oxygens_on_Si": 0.29, "share_of_its_oxygens_on_Hf": 0.48}}, "Si_O_Si_bridges": 45, "oxygens_on_one_Si": 6, "O_O_bonds": 0}, "structure_from_the_learned_potentials": {"cell_angstrom": [10.5, 10.5, 30.0], "elements": "O O O O Si O O Si O Si O Si O O O O O Si Si O O Si Si Si O Si O O O Si O O O Si Si O O O Si O Si O O Si O Si O O Si O O O O O Si O O O O O O Si O Si Si O O O Si O O Si O O Hf O O O O O Hf O Hf Hf O O O Hf Hf O Hf Hf O O Hf Hf O O O O O O O O O Hf O O Hf Hf O O O O O O O Hf O O O Hf Hf Hf O Hf Hf O O O Hf O O O Hf O O O Hf O Hf O Hf O Yb O O O O O O Yb O O O O Yb O Mo O O Mo Mo Mo O Yb O O O O", "tags": "11101010110011101010101001111111010100000111000000000001100111001111000111221212221211212222211111112212122121221211212111211122221221122111212211111111111111111111111111", "positions_angstrom": [[0.029, 7.69, 16.535], [7.745, 8.269, 9.749], [9.649, 2.449, 12.025], [5.884, 2.443, 5.605], [0.554, 1.979, 11.416], [0.564, 1.267, 5.52], [7.149, 2.569, 12.473], [8.22, 1.629, 8.405], [9.052, 6.096, 9.378], [3.057, 5.985, 10.26], [4.979, 0.571, 7.371], [3.121, 4.092, 7.788], [6.574, 8.673, 12.018], [0.664, 9.04, 10.24], [0.503, 8.844, 13.163], [8.508, 2.124, 5.366], [9.025, 9.617, 11.605], [9.2, 8.319, 5.983], [1.652, 8.336, 9.13], [8.0, 7.351, 5.376], [5.403, 0.632, 10.052], [5.835, 0.018, 8.624], [7.963, 8.387, 11.341], [1.862, 1.843, 8.883], [3.276, 1.653, 5.736], [4.372, 8.039, 9.04], [8.186, 2.04, 9.964], [3.323, 4.786, 9.226], [0.128, 5.225, 11.492], [1.416, 4.626, 12.297], [8.162, 4.458, 11.122], [1.785, 6.811, 9.669], [7.012, 6.582, 7.654], [9.178, 5.703, 10.952], [3.934, 6.487, 6.275], [3.113, 9.036, 9.293], [9.583, 1.3, 7.602], [5.411, 6.386, 5.581], [4.66, 1.943, 6.555], [0.157, 7.94, 5.333], [6.974, 6.236, 6.052], [0.84, 0.497, 12.051], [3.059, 1.645, 9.933], [8.248, 2.874, 11.352], [1.915, 0.639, 7.791], [9.534, 1.0, 5.999], [1.792, 3.168, 7.92], [2.84, 7.321, 5.416], [8.152, 7.243, 8.614], [7.395, 0.229, 8.217], [2.162, 9.77, 5.53], [4.149, 7.168, 7.717], [7.429, 4.682, 5.734], [3.195, 5.057, 6.5], [1.643, 8.293, 5.913], [3.556, 10.364, 11.993], [4.367, 6.968, 10.272], [9.048, 9.944, 5.731], [7.467, 2.858, 7.647], [8.71, 6.999, 11.814], [4.638, 2.238, 11.952], [5.756, 2.136, 13.099], [4.41, 3.12, 7.644], [1.981, 0.748, 6.145], [4.113, 1.0, 11.001], [0.522, 1.847, 9.806], [5.634, 8.931, 8.71], [1.653, 3.056, 11.86], [7.337, 3.072, 6.039], [9.196, 7.953, 7.585], [1.437, 8.235, 7.51], [0.129, 9.53, 11.715], [2.185, 3.422, 18.94], [0.498, 8.528, 21.088], [2.208, 0.542, 24.239], [0.456, 6.941, 24.663], [6.218, 0.64, 16.505], [2.212, 9.789, 22.655], [3.943, 3.416, 20.952], [5.709, 9.796, 22.651], [9.208, 0.543, 24.237], [5.709, 7.269, 22.852], [9.586, 5.266, 20.737], [5.708, 0.546, 24.235], [9.037, 10.253, 16.639], [5.516, 1.867, 19.551], [5.708, 2.019, 22.845], [7.368, 10.114, 17.79], [7.46, 8.383, 23.135], [7.459, 4.5, 24.608], [5.708, 5.795, 24.24], [0.46, 3.128, 23.137], [3.96, 4.5, 24.611], [0.29, 3.454, 21.044], [5.421, 0.01, 20.592], [9.255, 9.412, 20.52], [2.564, 7.909, 14.709], [0.915, 10.343, 15.516], [1.371, 4.584, 13.885], [0.914, 2.638, 16.502], [0.459, 4.498, 24.608], [9.209, 7.264, 22.842], [0.078, 0.612, 20.709], [7.462, 6.943, 24.662], [7.485, 8.718, 21.04], [7.46, 3.133, 23.134], [2.209, 7.261, 22.849], [4.195, 7.634, 17.132], [3.958, 8.381, 23.139], [9.352, 2.148, 20.202], [7.459, 9.75, 24.61], [0.457, 9.748, 24.605], [0.586, 5.356, 17.59], [2.209, 2.011, 22.847], [2.041, 0.551, 18.595], [3.52, 0.731, 20.645], [3.957, 6.941, 24.667], [0.426, 7.392, 18.445], [9.21, 2.014, 22.847], [0.846, 6.011, 20.172], [3.613, 5.918, 19.664], [4.051, 7.787, 19.157], [3.958, 3.132, 23.137], [9.968, 8.9, 15.114], [7.584, 5.636, 20.759], [1.898, 9.922, 20.421], [2.208, 5.792, 24.24], [5.708, 4.547, 22.653], [3.958, 1.691, 24.663], [3.96, 9.75, 24.612], [2.344, 4.655, 20.461], [7.458, 1.693, 24.66], [9.206, 9.792, 22.652], [2.137, 8.351, 18.978], [3.504, 1.974, 19.01], [9.21, 4.541, 22.651], [0.459, 1.69, 24.666], [8.139, 8.716, 14.613], [0.394, 0.479, 17.338], [5.438, 9.624, 18.863], [9.208, 5.794, 24.234], [8.034, 0.399, 19.554], [0.46, 8.378, 23.134], [2.211, 4.54, 22.656], [2.409, 10.077, 13.77], [5.25, 2.816, 14.537], [3.967, 2.014, 16.942], [3.877, 8.83, 20.928], [5.774, 7.187, 20.037], [9.817, 1.957, 18.24], [4.271, 9.927, 15.187], [6.248, 9.048, 13.95], [7.653, 2.928, 21.03], [9.019, 4.095, 16.321], [3.052, 1.511, 14.537], [5.896, 0.663, 13.778], [5.949, 3.996, 20.347], [7.416, 8.11, 17.984], [3.822, 6.984, 15.497], [2.717, 5.451, 11.74], [6.619, 5.3, 18.394], [4.738, 1.154, 15.486], [7.221, 6.72, 19.216], [10.24, 3.801, 17.42], [3.445, 5.274, 15.735], [2.442, 3.45, 15.213], [9.268, 4.099, 19.138], [5.261, 7.176, 14.528], [10.338, 9.408, 18.694], [9.181, 7.076, 19.531]]}, "structure_after_r2SCAN": {"cell_angstrom": [10.5, 10.5, 30.0], "elements": "O O O O Si O O Si O Si O Si O O O O O Si Si O O Si Si Si O Si O O O Si O O O Si Si O O O Si O Si O O Si O Si O O Si O O O O O Si O O O O O O Si O Si Si O O O Si O O Si O O Hf O O O O O Hf O Hf Hf O O O Hf Hf O Hf Hf O O Hf Hf O O O O O O O O O Hf O O Hf Hf O O O O O O O Hf O O O Hf Hf Hf O Hf Hf O O O Hf O O O Hf O O O Hf O Hf O Hf O Yb O O O O O O Yb O O O O Yb O Mo O O Mo Mo Mo O Yb O O O O", "tags": "11101010110011101010101001111111010100000111000000000001100111001111000111221212221211212222211111112212122121221211212111211122221221122111212211111111111111111111111111", "positions_angstrom": [[0.039, 7.786, 16.358], [7.748, 8.286, 9.728], [9.642, 2.443, 12.041], [5.884, 2.443, 5.605], [0.558, 2.002, 11.426], [0.564, 1.267, 5.52], [7.125, 2.679, 12.415], [8.22, 1.629, 8.405], [9.093, 6.134, 9.386], [3.088, 5.987, 10.249], [4.979, 0.571, 7.371], [3.121, 4.092, 7.788], [6.57, 8.734, 11.956], [0.652, 9.048, 10.196], [0.52, 8.836, 13.088], [8.508, 2.124, 5.366], [9.03, 9.661, 11.574], [9.2, 8.319, 5.983], [1.661, 8.334, 9.117], [8.0, 7.351, 5.376], [5.432, 0.658, 10.044], [5.835, 0.018, 8.624], [7.969, 8.429, 11.31], [1.862, 1.843, 8.883], [3.276, 1.653, 5.736], [4.381, 8.04, 9.034], [8.207, 2.063, 9.957], [3.329, 4.78, 9.225], [0.161, 5.299, 11.535], [1.449, 4.677, 12.31], [8.23, 4.495, 11.109], [1.808, 6.818, 9.681], [7.012, 6.582, 7.654], [9.218, 5.757, 10.961], [3.934, 6.487, 6.275], [3.12, 9.035, 9.297], [9.583, 1.3, 7.602], [5.411, 6.386, 5.581], [4.66, 1.943, 6.555], [0.157, 7.94, 5.333], [6.974, 6.236, 6.052], [0.863, 0.505, 12.017], [3.057, 1.637, 9.917], [8.273, 2.913, 11.327], [1.915, 0.639, 7.791], [9.534, 1.0, 5.999], [1.792, 3.168, 7.92], [2.84, 7.321, 5.416], [8.152, 7.243, 8.614], [7.395, 0.229, 8.217], [2.162, 9.77, 5.53], [4.149, 7.168, 7.717], [7.429, 4.682, 5.734], [3.195, 5.057, 6.5], [1.643, 8.293, 5.913], [3.615, 10.364, 11.954], [4.398, 6.967, 10.261], [9.048, 9.944, 5.731], [7.467, 2.858, 7.647], [8.71, 7.049, 11.809], [4.601, 2.306, 11.864], [5.723, 2.265, 13.001], [4.41, 3.12, 7.644], [1.981, 0.748, 6.145], [4.129, 1.016, 10.96], [0.527, 1.884, 9.814], [5.636, 8.937, 8.71], [1.636, 3.09, 11.896], [7.337, 3.072, 6.039], [9.196, 7.953, 7.585], [1.437, 8.235, 7.51], [0.134, 9.552, 11.661], [2.331, 3.602, 18.672], [0.683, 8.7, 20.804], [2.394, 0.718, 23.939], [0.641, 7.116, 24.364], [6.281, 0.736, 16.329], [2.397, 9.964, 22.355], [4.108, 3.595, 20.665], [5.894, 9.972, 22.352], [9.393, 0.719, 23.937], [5.894, 7.445, 22.552], [9.746, 5.429, 20.441], [5.894, 0.722, 23.936], [9.169, 10.444, 16.458], [5.665, 2.036, 19.296], [5.894, 2.195, 22.546], [7.498, 10.295, 17.581], [7.645, 8.558, 22.835], [7.644, 4.676, 24.308], [5.894, 5.971, 23.94], [0.645, 3.304, 22.837], [4.145, 4.675, 24.312], [0.468, 3.624, 20.767], [5.549, 0.219, 20.333], [9.448, 9.587, 20.24], [2.678, 7.872, 14.586], [1.011, 10.373, 15.346], [1.474, 4.676, 13.897], [1.055, 2.711, 16.268], [0.644, 4.674, 24.309], [9.394, 7.44, 22.543], [0.257, 0.785, 20.432], [7.647, 7.118, 24.362], [7.724, 8.788, 20.757], [7.645, 3.308, 22.835], [2.394, 7.437, 22.549], [4.456, 7.712, 16.926], [4.143, 8.556, 22.839], [9.516, 2.31, 19.95], [7.644, 9.926, 24.31], [0.642, 9.924, 24.306], [0.756, 5.488, 17.343], [2.394, 2.187, 22.548], [2.196, 0.733, 18.35], [3.662, 0.906, 20.387], [4.142, 7.117, 24.367], [0.602, 7.541, 18.21], [9.395, 2.19, 22.548], [1.022, 6.177, 19.915], [3.781, 6.079, 19.413], [4.218, 7.942, 18.924], [4.143, 3.308, 22.837], [9.969, 9.014, 14.994], [7.76, 5.818, 20.539], [2.065, 10.082, 20.121], [2.394, 5.968, 23.941], [5.893, 4.723, 22.354], [4.143, 1.867, 24.363], [4.145, 9.926, 24.312], [2.502, 4.827, 20.185], [7.643, 1.869, 24.361], [9.392, 9.968, 22.352], [2.329, 8.514, 18.674], [3.64, 2.161, 18.771], [9.395, 4.717, 22.351], [0.644, 1.865, 24.367], [8.114, 8.856, 14.582], [0.548, 0.649, 17.105], [5.586, 9.789, 18.644], [9.394, 5.97, 23.935], [8.192, 0.567, 19.345], [0.645, 8.554, 22.834], [2.396, 4.716, 22.356], [2.466, 9.989, 13.694], [5.156, 2.939, 14.405], [4.057, 2.173, 16.743], [4.021, 9.003, 20.669], [5.917, 7.37, 19.829], [9.966, 2.111, 18.013], [4.361, 9.909, 15.079], [6.238, 9.125, 13.875], [7.825, 3.13, 20.751], [9.175, 4.211, 16.062], [3.093, 1.448, 14.43], [5.902, 0.778, 13.666], [6.119, 4.212, 20.063], [7.576, 8.314, 17.779], [4.002, 6.997, 15.342], [2.767, 5.45, 11.73], [6.792, 5.509, 18.183], [4.77, 1.175, 15.325], [7.39, 6.937, 19.018], [10.408, 3.936, 17.162], [3.648, 5.301, 15.662], [2.692, 3.481, 15.055], [9.418, 4.252, 18.873], [5.4, 7.133, 14.301], [10.538, 9.56, 18.453], [9.37, 7.208, 19.254]]}, "run_times": ["melt and quench of 2 cells with the learned potential PET-MAD, 64 runs (170 atoms): 2,215 to 4,688 s each on 4 vCPUs (AMD EPYC, Intel Xeon).", "r²SCAN relaxation in VASP, 128 runs (170 atoms): 1,305 to 7,396 s each on 16 vCPUs (AMD EPYC, Intel Xeon).", "HSE06 single point in VASP, 4 runs (170 atoms): 1,923 to 3,424 s each on 16 vCPUs (AMD EPYC, Intel Xeon)."]}